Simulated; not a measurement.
{"formula": "SrSn2Se4", "space_group": "Pnma", "property": "orbital make-up of the electronic states", "method": {"name": "r²SCAN+rVV10, with Löwdin's projections of the states", "program": "our DFT code", "known_error": "In our tests on 61 crystals, our DFT code and VASP agreed within 0.05 eV on a centre and 1 point on a share nine times in ten, but another choice of orbitals often changes a share by 10 to 60% of itself, and typically moves a centre by 0.1 eV, or by 0.3 for an early metal's d and 0.7 for a metal's p."}, "notes": ["Our DFT code projects the states on free atoms' orbitals, made orthogonal by Löwdin's method, and our own script averages over energy, so counts and shares are approximate.", "A shell's centre is the mean energy of the middle 80% of its filled states, over all its element's atoms, and its marks are the means around their 10% and 90% points. Its count includes its share of the bonds, so a formally empty shell has one too.", "Energies are from the valence-band top, and states are counted down to −17 eV. A shell may have gaps between its marks, so its centre is a mean and needn't be a level. Weight in a distant band can pull a mark far out, and the centre too.", "The shares of the highest filled and the lowest empty state are means over any states that are degenerate with them. Those within 0.3 eV can differ, since a flatter band nearby can outweigh that state.", "The rest of the states lies in shells that aren't named, such as most elements' outer s, or in no orbital, as between the atoms. Most metals' empty p shells aren't projected on, so their neighbours' counts and shares take in part of that weight.", "The empty d shell of Sr is projected on for the shares, and not for the counts.", "The d shell of Sr is wide enough to take in part of the neighbours' states, so its weight in the filled states can be too high.", "These states are calculated without spin–orbit coupling, which would split Se 4p and Sn 5p."], "caution": "The crystal's structure or ground state is in some doubt; see the notes after the results.", "values": {"filled_shells": {"Sn 5s": {"electrons_per_atom": 1.6, "centre_eV": -6.54, "lower_mark_eV": -11.6, "upper_mark_eV": -0.7}, "Sn 5p": {"electrons_per_atom": 1.8, "centre_eV": null, "lower_mark_eV": null, "upper_mark_eV": -2.3}, "Se 4p": {"electrons_per_atom": 4.8, "centre_eV": -2.49, "lower_mark_eV": -5.0, "upper_mark_eV": -1.1}}, "shares_within_0.3_eV_of_the_valence_band_top_percent": {"Se 4p": 67, "Sn 5s": 25, "Sr 4d": 4, "Sn 5p": 2, "the rest": 3}, "shares_within_0.3_eV_of_the_conduction_band_bottom_percent": {"Se 4p": 41, "Sn 5s": 28, "Sn 5p": 11, "Sr 4d": 10, "the rest": 10}, "shares_of_the_highest_filled_state_percent": {"Se 4p": 72, "Sn 5s": 24, "Sn 5p": 2, "the rest": 2}, "shares_of_the_lowest_empty_state_percent": {"Se 4p": 37, "Sn 5s": 29, "Sr 4d": 15, "Sn 5p": 11, "the rest": 9}}, "structure": {"cell": {"a": 14.968, "b": 8.788, "c": 6.957}, "sites": [["Sr", "4c", 0.229, 0.25, 0.4789], ["Sn", "4a", 0, 0, 0], ["Sn", "4c", 0.4119, 0.25, 0.9038], ["Se", "4c", 0.0673, 0.25, 0.7459], ["Se", "4c", 0.4131, 0.25, 0.265], ["Se", "8d", 0.1662, 0.5261, 0.2429]], "relaxed_in": "r²SCAN+rVV10", "starting_structure": "a calculated one from the Alexandria database"}, "ground_state": {"method": "r²SCAN+rVV10", "program": "our DFT code", "energy_above_hull_meV_per_atom": 66, "magnetic_order": "none"}, "notes_on_the_results": {"notes": ["Part of Sn 5p lies far down, among the s bands, which pull its lower mark down to −12.8 eV, and can pull its centre too, which comes out at −4.87 eV, so neither is given as a value.", "The remaining notes are on the crystal's structure and ground state.", "Another structure of this formula, in space group Fdd2, lies 19 meV per atom below the crystal.", "At its size, the gap in r²SCAN+rVV10 is typically 20 to 40% too narrow, by our tests, and can be under half the real one."]}, "run_times": {"this_property": ["Our DFT code, r²SCAN+rVV10 single point with density of states, 2 runs (28 atoms, 36 k-points, 224-point k-mesh for the density of states): 4.2 to 4.3 min each on 16 vCPUs (AMD EPYC).", "Of these, the runs added for the analysis of the shells (methods run: r²SCAN+rVV10) used 69 vCPU-minutes.", "Of these, the runs added for the analysis of the band edges (methods run: r²SCAN+rVV10) used 67 vCPU-minutes.", "A calculation may also rest on runs that weren't added for it."]}}